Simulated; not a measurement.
{"series": "The ions of MoFₙCl2, in the gas", "what_changes": "the number of F ligands, n", "about": "These values are gathered from the members' own records, and the series may have further members that aren't given here. A pair of members is compared in the methods that have both. The methods disagree on it if two put it in opposite orders, each by more than any stated margin, and it's otherwise too close to tell if one is within that margin. Signs are counted likewise. A percentage is null where the mean size is within the margin. Agreement between methods doesn't show that they're right.", "quantities": [{"quantity": "the vertical ionisation energy, in eV", "methods_and_checks": ["Single points in PySCF, in a triple-zeta basis with diffuse functions (quadruple zeta for CCSD(T)), on ωB97X-D3(BJ) structures, with a shared spin–orbit shift and, unless the value is vertical, zero-point energy. A member may never have been made. The check that follows covers only the members that are marked as within it. On 24 measured vertical ionisation energies of transition metals' compounds (d⁰ and d¹⁰ halides and oxides, metallocenes and two carbonyls), ωB97M-V is off by a mean of 0.22 eV (2.3%), which passes the limit of 5% that was set beforehand, as do its trends."], "members": [{"member": "MoCl2", "ωB97M-V": 8.88, "PBE0-D3(BJ)": 8.83, "r²SCAN-D4": 8.67, "B2GP-PLYP-D3(BJ)": 8.73, "CCSD(T)": 8.78}, {"member": "MoFCl2", "ωB97M-V": 9.48, "PBE0-D3(BJ)": 9.39, "r²SCAN-D4": 9.11, "B2GP-PLYP-D3(BJ)": 9.27, "CCSD(T)": 9.35}, {"member": "MoF2Cl2", "ωB97M-V": 9.52, "PBE0-D3(BJ)": 9.39, "r²SCAN-D4": 9.05, "B2GP-PLYP-D3(BJ)": 9.17, "CCSD(T)": 9.3}, {"member": "MoF3Cl2", "note": "ωB97M-V is 0.36 eV from CCSD(T) for this value, so the main value is unsure. CCSD(T) is unsure, since its triples move it by 0.78 eV for this value.", "ωB97M-V": 10.17, "PBE0-D3(BJ)": 9.91, "r²SCAN-D4": 9.44, "B2GP-PLYP-D3(BJ)": 9.57, "CCSD(T)": 9.81}, {"member": "MoF4Cl2", "ωB97M-V": 12.4, "PBE0-D3(BJ)": 12.32, "r²SCAN-D4": 11.99, "B2GP-PLYP-D3(BJ)": 12.26, "CCSD(T)": 12.33}], "agreement": {"margin": 0.05, "all methods": {"on_each_member's_sign": {"agree": 5, "disagree": 0}, "on_each_pair's_order": {"agree": 9, "disagree": 0, "too_close_to_tell": 1}}, "PBE0-D3(BJ) against ωB97M-V": {"on_each_member's_sign": {"agree": 5, "disagree": 0}, "on_each_pair's_order": {"agree": 9, "disagree": 0, "too_close_to_tell": 1}, "mean_difference": -0.122, "mean_absolute_difference_as_percent_of_the_mean_size": 1.2, "mean_absolute_difference_in_changes_between_members_as_percent_of_their_mean_size": 6.1}, "r²SCAN-D4 against ωB97M-V": {"on_each_member's_sign": {"agree": 5, "disagree": 0}, "on_each_pair's_order": {"agree": 9, "disagree": 0, "too_close_to_tell": 1}, "mean_difference": -0.438, "mean_absolute_difference_as_percent_of_the_mean_size": 4.3, "mean_absolute_difference_in_changes_between_members_as_percent_of_their_mean_size": 14.7}, "B2GP-PLYP-D3(BJ) against ωB97M-V": {"on_each_member's_sign": {"agree": 5, "disagree": 0}, "on_each_pair's_order": {"agree": 9, "disagree": 0, "too_close_to_tell": 1}, "mean_difference": -0.29, "mean_absolute_difference_as_percent_of_the_mean_size": 2.9, "mean_absolute_difference_in_changes_between_members_as_percent_of_their_mean_size": 14.5}, "CCSD(T) against ωB97M-V": {"on_each_member's_sign": {"agree": 5, "disagree": 0}, "on_each_pair's_order": {"agree": 9, "disagree": 0, "too_close_to_tell": 1}, "mean_difference": -0.176, "mean_absolute_difference_as_percent_of_the_mean_size": 1.7, "mean_absolute_difference_in_changes_between_members_as_percent_of_their_mean_size": 9.1}}}, {"quantity": "the adiabatic ionisation energy, in eV", "methods_and_checks": ["Single points in PySCF, in a triple-zeta basis with diffuse functions (quadruple zeta for CCSD(T)), on ωB97X-D3(BJ) structures, with a shared spin–orbit shift and, unless the value is vertical, zero-point energy. A member may never have been made. Each ion has the lowest form that any start reached. Other isomers weren't searched for, and may lie lower. The check that follows covers only the members that are marked as within it. On 23 measured adiabatic ionisation energies of transition metals' compounds (small oxides, carbonyls, Cp compounds and three monofluorides), ωB97M-V is off by a mean of 0.22 eV (2.9%), which passes the limit of 5% that was set beforehand, as do its trends."], "members": [{"member": "MoCl2", "ωB97M-V": 8.69, "PBE0-D3(BJ)": 8.64, "r²SCAN-D4": 8.52, "B2GP-PLYP-D3(BJ)": 8.56, "CCSD(T)": 8.62}, {"member": "MoFCl2", "ωB97M-V": 9.18, "PBE0-D3(BJ)": 9.08, "r²SCAN-D4": 8.88, "B2GP-PLYP-D3(BJ)": 9.01, "CCSD(T)": 9.11}, {"member": "MoF2Cl2", "ωB97M-V": 9.19, "PBE0-D3(BJ)": 9.06, "r²SCAN-D4": 8.82, "B2GP-PLYP-D3(BJ)": 8.94, "CCSD(T)": 9.06}, {"member": "MoF3Cl2", "ωB97M-V": 9.75, "PBE0-D3(BJ)": 9.55, "r²SCAN-D4": 9.21, "B2GP-PLYP-D3(BJ)": 9.36, "CCSD(T)": 9.55}, {"member": "MoF4Cl2", "ωB97M-V": 10.95, "PBE0-D3(BJ)": 11.01, "r²SCAN-D4": 11.07, "B2GP-PLYP-D3(BJ)": 10.99, "CCSD(T)": 11.0}], "agreement": {"margin": 0.05, "all methods": {"on_each_member's_sign": {"agree": 5, "disagree": 0}, "on_each_pair's_order": {"agree": 9, "disagree": 0, "too_close_to_tell": 1}}, "PBE0-D3(BJ) against ωB97M-V": {"on_each_member's_sign": {"agree": 5, "disagree": 0}, "on_each_pair's_order": {"agree": 9, "disagree": 0, "too_close_to_tell": 1}, "mean_difference": -0.084, "mean_absolute_difference_as_percent_of_the_mean_size": 1.1, "mean_absolute_difference_in_changes_between_members_as_percent_of_their_mean_size": 11.8}, "r²SCAN-D4 against ωB97M-V": {"on_each_member's_sign": {"agree": 5, "disagree": 0}, "on_each_pair's_order": {"agree": 9, "disagree": 0, "too_close_to_tell": 1}, "mean_difference": -0.252, "mean_absolute_difference_as_percent_of_the_mean_size": 3.1, "mean_absolute_difference_in_changes_between_members_as_percent_of_their_mean_size": 29.9}, "B2GP-PLYP-D3(BJ) against ωB97M-V": {"on_each_member's_sign": {"agree": 5, "disagree": 0}, "on_each_pair's_order": {"agree": 9, "disagree": 0, "too_close_to_tell": 1}, "mean_difference": -0.18, "mean_absolute_difference_as_percent_of_the_mean_size": 2.1, "mean_absolute_difference_in_changes_between_members_as_percent_of_their_mean_size": 19.3}, "CCSD(T) against ωB97M-V": {"on_each_member's_sign": {"agree": 5, "disagree": 0}, "on_each_pair's_order": {"agree": 9, "disagree": 0, "too_close_to_tell": 1}, "mean_difference": -0.084, "mean_absolute_difference_as_percent_of_the_mean_size": 1.1, "mean_absolute_difference_in_changes_between_members_as_percent_of_their_mean_size": 11.0}}}, {"quantity": "the adiabatic electron affinity, in eV", "methods_and_checks": ["Single points in PySCF, in a triple-zeta basis with diffuse functions (quadruple zeta for CCSD(T)), on ωB97X-D3(BJ) structures, with a shared spin–orbit shift and, unless the value is vertical, zero-point energy. A member may never have been made. Each ion has the lowest form that any start reached. Other isomers weren't searched for, and may lie lower. The check that follows covers only the members that are marked as within it. On 36 measured adiabatic electron affinities of transition metals' compounds (mostly oxides and carbonyls, with only two halides), ωB97M-V is off by a mean of 0.20 eV (9.8%), which passes the limit of 12% that was set beforehand, as do its trends."], "members": [{"member": "MoCl2", "ωB97M-V": 2.35, "PBE0-D3(BJ)": 2.38, "r²SCAN-D4": 2.34, "B2GP-PLYP-D3(BJ)": 2.36, "CCSD(T)": 2.45}, {"member": "MoFCl2", "ωB97M-V": 2.14, "PBE0-D3(BJ)": 2.06, "r²SCAN-D4": 1.99, "B2GP-PLYP-D3(BJ)": 2.07, "CCSD(T)": 2.15}, {"member": "MoF2Cl2", "ωB97M-V": 2.69, "PBE0-D3(BJ)": 2.49, "r²SCAN-D4": 2.34, "B2GP-PLYP-D3(BJ)": 2.53, "CCSD(T)": 2.66}, {"member": "MoF3Cl2", "ωB97M-V": 3.79, "PBE0-D3(BJ)": 3.57, "r²SCAN-D4": 3.3, "B2GP-PLYP-D3(BJ)": 3.57, "CCSD(T)": 3.71}, {"member": "MoF4Cl2", "note": "CCSD(T) is unsure, since its triples move it by 0.63 eV for this value.", "ωB97M-V": 4.8, "PBE0-D3(BJ)": 4.47, "r²SCAN-D4": 4.08, "B2GP-PLYP-D3(BJ)": 4.36, "CCSD(T)": 4.59}], "agreement": {"margin": 0.05, "all methods": {"on_each_member's_sign": {"agree": 5, "disagree": 0}, "on_each_pair's_order": {"agree": 9, "disagree": 0, "too_close_to_tell": 1}}, "PBE0-D3(BJ) against ωB97M-V": {"on_each_member's_sign": {"agree": 5, "disagree": 0}, "on_each_pair's_order": {"agree": 10, "disagree": 0}, "mean_difference": -0.16, "mean_absolute_difference_as_percent_of_the_mean_size": 5.5, "mean_absolute_difference_in_changes_between_members_as_percent_of_their_mean_size": 12.7}, "r²SCAN-D4 against ωB97M-V": {"on_each_member's_sign": {"agree": 5, "disagree": 0}, "on_each_pair's_order": {"agree": 9, "disagree": 0, "too_close_to_tell": 1}, "mean_difference": -0.344, "mean_absolute_difference_as_percent_of_the_mean_size": 10.9, "mean_absolute_difference_in_changes_between_members_as_percent_of_their_mean_size": 26.0}, "B2GP-PLYP-D3(BJ) against ωB97M-V": {"on_each_member's_sign": {"agree": 5, "disagree": 0}, "on_each_pair's_order": {"agree": 10, "disagree": 0}, "mean_difference": -0.176, "mean_absolute_difference_as_percent_of_the_mean_size": 5.7, "mean_absolute_difference_in_changes_between_members_as_percent_of_their_mean_size": 15.5}, "CCSD(T) against ωB97M-V": {"on_each_member's_sign": {"agree": 5, "disagree": 0}, "on_each_pair's_order": {"agree": 10, "disagree": 0}, "mean_difference": -0.042, "mean_absolute_difference_as_percent_of_the_mean_size": 2.7, "mean_absolute_difference_in_changes_between_members_as_percent_of_their_mean_size": 10.5}}}, {"quantity": "the peak of the total cross section for ionisation by electrons, in Å²", "methods_and_checks": ["The binary-encounter-Bethe (BEB) model, on PySCF's Hartree–Fock orbitals with its threshold moved to DFT's ionisation energy, or on G₀W₀'s levels from ωB97X-D3(BJ). Both have core potentials beyond Ne. On 1 measured peak cross section of a transition metal's compound, BEB on Hartree–Fock's levels is off by 0.30 Å² (2.0%), but that is too few to judge."], "members": [{"member": "MoCl2", "BEB on Hartree–Fock's levels": 11.1, "BEB on G₀W₀'s levels": 12.7}, {"member": "MoFCl2", "BEB on Hartree–Fock's levels": 10.8, "BEB on G₀W₀'s levels": 12.7}, {"member": "MoF2Cl2", "BEB on Hartree–Fock's levels": 11.3, "BEB on G₀W₀'s levels": 13.3}, {"member": "MoF3Cl2", "BEB on Hartree–Fock's levels": 11.6, "BEB on G₀W₀'s levels": 14.0}, {"member": "MoF4Cl2", "BEB on Hartree–Fock's levels": 12.4, "BEB on G₀W₀'s levels": 15.0}], "agreement": {"BEB on G₀W₀'s levels against BEB on Hartree–Fock's levels": {"on_each_member's_sign": {"agree": 5, "disagree": 0}, "on_each_pair's_order": {"agree": 9, "disagree": 0, "too_close_to_tell": 1}, "mean_difference": 2.1, "mean_absolute_difference_as_percent_of_the_mean_size": 18.4, "mean_absolute_difference_in_changes_between_members_as_percent_of_their_mean_size": 67.6}}}, {"quantity": "the mean static electronic polarisability, in Å³", "methods_and_checks": ["ωB97M-V without its VV10 term, in PySCF, with all electrons in x2c-TZVPPall and diffuse functions. The polarisability is the electronic part alone, from the dipole in small static fields. The check that follows covers only the members that are marked as within it. On 16 measured polarisabilities (of hydrides, halides, three metallocenes and OsO4), ωB97M-V is off by a mean of 0.31 Å³ (3.6%), which passes the limit of 6% that was set beforehand, as do its trends."], "members": [{"member": "MoCl2", "ωB97M-V": 10.7}, {"member": "MoFCl2", "ωB97M-V": 9.93}, {"member": "MoF2Cl2", "ωB97M-V": 10.2}, {"member": "MoF3Cl2", "ωB97M-V": 10.9}, {"member": "MoF4Cl2", "ωB97M-V": 12.5}]}]}